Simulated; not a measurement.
{"formula": "NiAl2O4", "space_group": "Imma", "property": "effective masses", "method": {"name": "r²SCAN+U without spin–orbit coupling or phonons, as the bare bands' conductivity masses, averaged over each edge's carriers at 300 K", "program": "The DFT code and BoltzTraP2 26.3.1", "known_error": "We have no test on magnets or on bands as narrow as its electrons', whose masses depend strongly on the functional and the U, and whose real carriers often hop as small polarons."}, "notes": ["A carrier's mass is the harmonic mean over directions.", "The distance to the next band is the least at one k-point, among the states within 0.1 eV of the edge.", "The moments are held in their order, which a real crystal may have lost at 300 K. Another order, even of nearly the same energy, can halve or double a heavy mass.", "Values are capped at 50 mₑ. A heavier mass is only rough, and the interpolation's noise can make it far too light.", "These masses can depend strongly on the U, and with the same U two codes differed by a quarter in one of our tests. Real carriers in such a crystal may hop as small polarons, which are left out.", "The remaining notes are on the crystal's structure and ground state.", "In our tests on oxides of divalent Mn or Ni, the gap in r²SCAN with a U was mostly too narrow, by up to 1.8 eV.", "r²SCAN+U can choose the wrong magnetic order, or give one to a crystal that really has none."], "caution": "The crystal's structure or ground state is in some doubt; see the notes after the results.", "structure": {"cell": {"a": 5.689, "b": 5.861, "c": 7.936}, "sites": [["Ni", "4e", 0, 0.25, 0.6344], ["Al", "4a", 0, 0, 0], ["Al", "4c", 0.25, 0.25, 0.25], ["O", "8h", 0, 0.0358, 0.2382], ["O", "8i", 0.2214, 0.25, 0.0096]], "relaxed_in": "r²SCAN+U (U = 2.4 eV on Ni)", "starting_structure": "a calculated one from the Materials Project"}, "values": {"electron_mass_mₑ": 5.0, "electron_masses_by_direction_mₑ": {"along a": 3.0, "along b": 5.6, "along c": 12}, "electron_density_of_states_mass_mₑ": 4.5, "effective_density_of_conduction_states_at_300_K_per_cm3": 2.4e+20, "distance_to_the_next_conduction_band_of_its_spin_eV": 0.04, "hole_mass_mₑ": 1.5, "hole_masses_by_direction_mₑ": {"along b": 0.62, "along c": 2.9, "along a": "over 50"}, "hole_density_of_states_mass_mₑ": 4.1, "effective_density_of_valence_states_at_300_K_per_cm3": 2.1e+20, "distance_to_the_next_valence_band_of_its_spin_eV": 0.19}, "ground_state": {"method": "r²SCAN+U", "program": "dft", "energy_above_hull_meV_per_atom": 60, "magnetic_order": "antiferromagnetic"}, "notes_on_the_results": {"notes": ["Holes: 0.62 mₑ along b, 2.85 along c and 430 along a, with a harmonic mean of 1.53. Their density-of-states mass, with all bands and valleys, is 4.13 mₑ. At the edge's own wavevector, the next band of its spin lies 0.39 eV lower. Among the states within 0.1 eV of the edge, that vertical distance falls to about 0.19 eV.", "The magnetic cell is twice as large as the crystal's primitive cell. That folds the bands, so the next band can be the same one, brought from another wavevector.", "The remaining notes are on the crystal's structure and ground state.", "The crystal's relaxation began in space group Fd-3m with 14 atoms in the primitive cell, and didn't keep that symmetry.", "The crystal lies 60 meV per atom above another structure of this formula, one from OQMD in space group P4_122."]}, "run_times": {"this_property": ["r²SCAN+U single point with band energies, 6 runs (28 atoms, 150 k-points, spin-polarised): from 39 s (bands at 1 k-point) to 2.1 min (bands at 320 k-points) on 16 vCPUs, summing to 8.7 min.", "BoltzTraP2, band interpolation and Boltzmann transport (28 atoms, 14 bands, 474 irreducible k-points): 9 s on 4 vCPUs (AMD EPYC).", "Together these used 2.3 vCPU-hours."]}}